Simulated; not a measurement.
{"formula": "AgGeCl3", "space_group": "R3c", "property": "band gap", "method": {"name": "HSE06, without phonons or spin–orbit coupling, but for the values that name the coupling", "program": "dft", "known_error": "In our tests on 80 compounds of Cu or Ag, HSE06 missed the measured gap by 0.35 eV on average, and was usually too narrow."}, "notes": ["HSE06's band edges were sought on its k-mesh, at points where the ground state's bands lie at or near their edges, and where its own levels pointed to a narrower gap. So a place that symmetry doesn't fix is usually taken from those bands, and is only rough.", "If this is a halide perovskite, its gap with the coupling is far too narrow: in our tests by 0.5 eV with germanium, and in static cubic cells by 1.1 to 2.1 with tin and 1.5 with lead.", "Coordinates of k are in the reciprocal axes of the conventional cell."], "values": {"band_gap_eV": 3.99, "gap_type": "indirect", "valence_top_at": "Γ", "conduction_bottom_at": "near k = (0, 0.23, 0.26)", "least_direct_gap_eV": 4.11, "least_direct_gap_at": "near k = (0, 0.13, 0.13)", "band_gap_with_spin_orbit_eV": 3.97}, "structure": {"cell": {"a": 6.996, "c": 18.781}, "sites": [["Ag", "6a", 0, 0, 0], ["Ge", "6a", 0, 0, 0.1892], ["Cl", "18b", 0.021, 0.2919, 0.1162]], "relaxed_in": "r²SCAN+rVV10", "starting_structure": "a calculated one from the Alexandria database"}, "ground_state": {"method": "r²SCAN+rVV10", "program": "dft", "energy_above_hull_meV_per_atom": 60, "band_gap_eV": 3.36, "magnetic_order": "none"}, "notes_on_the_results": {"notes": ["At their nearest, the two edges' k-points lie 0.25 Å⁻¹ apart.", "The gap with spin–orbit coupling is HSE06's, less the 0.02 eV that the coupling takes from the gap in r²SCAN on this structure."]}, "run_times": {"this_property": ["HSE06 single point with band energies (10 atoms, 25 k-points, bands at 4 k-points): 30 s on 16 vCPUs (Intel Xeon).", "r²SCAN single point, 2 runs (10 atoms): 10 s (50 k-points) and 22 s (162 k-points) on 4 vCPUs (Intel Xeon).", "r²SCAN single point with band energies, 4 runs (10 atoms, 50 k-points): from 24 s (bands at 33 k-points) to 32 s (bands at 55 k-points) on 4 vCPUs (Intel Xeon), summing to 1.8 min.", "r²SCAN+SOC single point with band energies (10 atoms, 50 k-points, with a search for the band edges over many further k-points): 39 s on 16 vCPUs (Intel Xeon).", "Together these used 28 vCPU-minutes.", "Of these, the runs added for a study of the band edges with spin–orbit coupling (methods run: r²SCAN, r²SCAN+SOC) used 20 vCPU-minutes.", "A calculation may also rest on runs that weren't added for it."]}}